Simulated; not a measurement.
{"formula": "MgTi2Ir5B2", "space_group": "P4/mbm", "property": "magnetic ground state among collinear orders", "method": {"name": "r²SCAN", "program": "dft", "known_error": "On metals with no moment on V to Ni or in an f shell in our tests, it told rightly whether a magnet has a net moment or is an antiferromagnet in 4 of 7, gave moments to 7 of 18 that have no magnetic order, and made weak magnets' moments several times too large. Its competing phases and elements may have used any of our builds. Put on one zero, their energies agreed within 0.13 meV per atom in nine of ten, but about one magnetic run in fifty ended in another state."}, "notes": ["The moments are spins alone, and a site's is that within a sphere whose radius is about 0.4 of its atom's shortest bond.", "The values with spin–orbit coupling rest on a further run, with no atom moved and the spins started along c. All the others leave it out."], "caution": "Some of these results are doubtful; see the notes after them.", "structure": {"cell": {"a": 9.335, "c": 2.972}, "sites": [["Mg", "2a", 0, 0, 0], ["Ti", "4g", 0.1773, 0.6773, 0], ["Ir", "2c", 0, 0.5, 0.5], ["Ir", "8j", 0.0711, 0.2181, 0.5], ["B", "4g", 0.3748, 0.8748, 0]], "relaxed_in": "r²SCAN", "starting_structure": "a calculated one from the Alexandria database"}, "values": {"magnetic_order": "antiferromagnetic", "kind_of_order_is_decided_in_this_method": false, "net_moment_μB_per_formula_unit": 0.0, "site_moments_μB": {"Ti": [0.35, -0.35]}, "with_spin_orbit": {"sizes_of_spin_moments_μB": {"Ti": 0.36}}, "without_it_on_the_same_k_points": {"sizes_of_spin_moments_μB": {"Ti": 0.36}}, "list_of_orders": [{"order": "the ground state's order (spins opposed in all of the Ti–Ti pairs at 4.69 Å, half at 4.87 Å and none at 6.88 Å)", "energy_meV_per_magnetic_atom": -5.7}, {"order": "spins opposed in all of the Ti–Ti pairs at 4.69 Å, half at 4.87 Å and all at 6.88 Å", "energy_meV_per_magnetic_atom": -4.2}, {"order": "spins opposed in none of the Ti–Ti pairs at 4.69 Å, all at 4.87 Å and none at 6.88 Å", "energy_meV_per_magnetic_atom": -3.8}, {"order": "spins opposed in half of the Ti–Ti pairs at 4.69 Å, half at 4.87 Å and half at 6.88 Å", "energy_meV_per_magnetic_atom": -3.1}, {"order": "parallel spins", "energy_meV_per_magnetic_atom": 0}]}, "ground_state": {"method": "r²SCAN", "program": "dft", "energy_above_hull_meV_per_atom": 76}, "notes_on_the_results": {"notes": ["By their coarse meshes of k-points, the list's energies can be several meV off.", "The magnetic order is undecided, since the lowest states are too close to rank with confidence. One of them has a net moment of 0.5 μB per formula unit, and the values are for another. Spins are parallel out to 2.97 Å, and opposed in all of the Ti–Ti pairs at 4.68 Å and in half at 4.86 Å. DFT often gives a metal weak moments that the real one lacks, so this one's may not be real.", "This is the lowest state found from 12 collinear starts. The list's distances and energies, per Ti, are from rougher runs with fewer k-points, on the structure relaxed from parallel spins. With the two compared states relaxed and with the full k-points, this state lies 5.9 meV per Ti below parallel spins. The list leaves out further states, from −2.3 up."]}}